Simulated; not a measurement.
{"formula": "Na5LuW4O16", "space_group": "I4_1/a", "property": "elastic stiffness", "method": {"name": "r²SCAN, from the stresses under strains of about 1% with the atoms relaxed, at 0 K", "program": "dft", "known_error": "In our tests of r²SCAN on semiconductors and insulators without moments, the bulk modulus was typically 6% from the measured one (167 crystals), and the shear modulus 4%, mostly too high (57)."}, "notes": ["The constants are the independent ones, in Voigt's notation, with x along a and y in the plane of a and b.", "The first three moduli are a polycrystal's, as Hill's means of Reuss's and Voigt's bounds, and they give the sound speeds and the Debye temperature. The hydrostatic bulk modulus is a single crystal's, in the limit of zero pressure. The minimum conductivity is Cahill's estimate of what vibrations alone would carry in the same solid fully disordered, at high temperature, and isn't the crystal's.", "An elastically stable crystal can still have unstable vibrations.", "The values leave out spin–orbit coupling.", "The remaining notes are on the crystal's structure and ground state.", "In a wide-gap oxide of Ti, V, Nb, Ta, Mo or W, the gap in r²SCAN is typically 0 to 15% below the measured edge of absorption, by our tests."], "structure": {"origin_choice": 2, "cell": {"a": 11.376, "c": 11.202}, "sites": [["Na", "4a", 0, 0.25, 0.125], ["Na", "16f", 0.119, 0.0441, 0.8457], ["Lu", "4b", 0, 0.25, 0.625], ["W", "16f", 0.0915, 0.0665, 0.3665], ["O", "16f", 0.0315, 0.3975, 0.2757], ["O", "16f", 0.0604, 0.3635, 0.786], ["O", "16f", 0.0791, 0.4261, 0.557], ["O", "16f", 0.1837, 0.4644, 0.9785]], "relaxed_in": "r²SCAN", "starting_structure": "a calculated one from the Materials Project"}, "values": {"bulk_modulus_GPa": 57.6, "shear_modulus_GPa": 23.3, "young_modulus_GPa": 61.7, "poisson_ratio": 0.32, "elastically_stable": true, "elastic_constants_GPa": {"C11": 96.1, "C12": 39.9, "C13": 41.4, "C33": 81.8, "C44": 22.8, "C66": 23.1, "C16": -7.5}, "density_g_per_cm3": 5.87, "hydrostatic_bulk_modulus_GPa": 57.4, "bulk_modulus_bounds_GPa": [57.4, 57.7], "shear_modulus_bounds_GPa": [22.9, 23.8], "universal_anisotropy_index": 0.22, "bulk_over_shear_modulus": 2.47, "young_moduli_along_x_y_z_GPa": [66.4, 66.4, 56.6], "linear_compressibilities_along_x_y_z_per_TPa": [5.25, 5.25, 6.91], "longitudinal_sound_speed_km_per_s": 3.89, "transverse_sound_speed_km_per_s": 1.99, "mean_sound_speed_km_per_s": 2.23, "debye_temperature_K": 276, "minimum_lattice_thermal_conductivity_W_per_m_K": 0.76}, "ground_state": {"method": "r²SCAN", "program": "dft", "energy_above_hull_meV_per_atom": 0, "magnetic_order": "none"}, "run_times": {"this_property": ["r²SCAN relaxation in a fixed cell for the elastic constants, 5 runs (52 atoms, 3×3×3 k-mesh): from 15 s (3 steps) to 85 s (6 steps) on 16 vCPUs (AMD EPYC), summing to 3.3 min."]}}